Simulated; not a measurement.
{"formula": "MgNiF5", "space_group": "P2_1/c", "property": "phonon spectrum", "method": {"name": "harmonic phonons by finite displacements in r²SCAN+U", "program": "The DFT code for the forces and phonopy 4.13 for the interpolation, with our own scripts for the force constants and sums", "known_error": "In our tests of r²SCAN on magnetic insulators, mostly with a U, the highest optical frequency at Γ, without any longitudinal shift, was typically 1% from the measured one and at worst 35% (17 crystals), and the entropy, which lacks the spins' part, up to 22% too low (4)."}, "notes": ["The force constants are from frozen waves at 8 distinct wavevectors, on a superlattice that is at least 9 Å across.", "The LO–TO splitting is from Born charges and ε∞ found by perturbation theory with PBEsol+U, on the crystal as relaxed in PBEsol+U, with a U of 6.2 eV on Ni, so the longitudinal modes and the highest frequency are less sure than the rest.", "On a superlattice under 10 Å across the displacements may be off by 5% or more, since it has few of the long waves on which they rest.", "The sums over the modes are given whether or not the crystal survives to each temperature, and leave out anharmonicity, thermal expansion and the spins' part.", "An instability between the calculated wavevectors could be missed, as could a weak one to a uniform strain.", "The Debye temperature is that of a Debye spectrum with the same mean frequency, and can lie far from the usual one, which rests on the sound waves.", "The dispersion's lines are in the reciprocal axes of the conventional cell, and run from Γ up to the wave that doubles the primitive cell. A point with * is interpolated, which is least sure for the lowest branches, and can make a real mode imaginary. At ζ = 0 the longitudinal modes have their shift for that direction. On a superlattice under 10 Å across, a low mode with * can be off by half or more, as one was in our test of HfVGe.", "Wavevectors q are in the reciprocal axes of the conventional cell.", "The remaining notes are on the crystal's structure and ground state.", "In our tests on five chlorides and bromides, the gap in r²SCAN with a U was up to 1.5 eV too narrow. We have tested no fluoride, whose gap may be several eV too narrow.", "r²SCAN+U can choose the wrong magnetic order, or give one to a crystal that really has none."], "values": {"has_imaginary_modes": false, "highest_frequency_cm-1": 717, "optical_frequencies_at_gamma_cm-1": [78, 89, 99, 104, 112, 124, 126, 128, 134, 138, 142, 145, 158, 168, 170, 172, 179, 183, 186, 197, 204, 204, 215, 220, 223, 224, 234, 239, 250, 257, 257, 267, 269, 272, 279, 281, 281, 284, 294, 303, 310, 312, 313, 314, 320, 323, 327, 332, 339, 348, 357, 358, 361, 370, 372, 372, 377, 400, 402, 404, 407, 407, 440, 441, 441, 449, 455, 471, 471, 566, 579, 586, 592, 605, 617, 619, 641, 653, 667, 668, 714], "frequencies_at_zone_boundary_cm-1": {"q = (0, 1/2, 0)": [53, 53, 80, 80, 86, 86, 106, 106, 118, 118, 132, 132, 142, 142, 154, 154, 163, 163, 170, 170, 184, 184, 199, 199, 209, 209, 223, 223, 228, 228, 240, 240, 255, 255, 268, 268, 275, 275, 288, 288, 301, 301, 306, 306, 310, 310, 319, 319, 327, 327, 340, 340, 341, 341, 364, 364, 378, 378, 386, 386, 402, 402, 413, 413, 425, 425, 440, 440, 448, 448, 481, 481, 573, 573, 588, 588, 620, 620, 636, 636, 658, 658, 717, 717], "q = (0, 0, 1/2)": [72, 72, 74, 74, 103, 103, 110, 110, 121, 121, 127, 127, 137, 137, 142, 142, 158, 158, 166, 166, 175, 175, 190, 190, 212, 212, 230, 230, 241, 241, 255, 255, 265, 265, 272, 272, 280, 280, 285, 285, 295, 295, 299, 299, 306, 306, 324, 324, 336, 336, 343, 343, 344, 344, 361, 361, 370, 370, 380, 380, 390, 390, 398, 398, 436, 436, 458, 458, 464, 464, 474, 474, 576, 576, 592, 592, 606, 606, 637, 637, 663, 663, 694, 694], "q = (0, 1/2, 1/2)": [76, 76, 91, 91, 99, 99, 105, 105, 121, 121, 125, 125, 132, 132, 148, 148, 151, 151, 162, 162, 182, 182, 188, 188, 220, 220, 226, 226, 240, 240, 246, 246, 264, 264, 268, 268, 280, 280, 284, 284, 306, 306, 309, 309, 311, 311, 316, 316, 330, 330, 334, 334, 349, 349, 366, 366, 375, 375, 376, 376, 396, 396, 402, 402, 432, 432, 441, 441, 458, 458, 478, 478, 576, 576, 586, 586, 624, 624, 633, 633, 665, 665, 694, 694], "q = (1/2, 0, 0)": [76, 94, 97, 100, 104, 110, 112, 121, 121, 124, 128, 135, 140, 142, 149, 157, 160, 165, 166, 173, 174, 182, 186, 206, 209, 218, 221, 233, 235, 236, 241, 241, 251, 253, 257, 263, 267, 276, 278, 278, 279, 286, 289, 295, 307, 310, 314, 314, 330, 333, 336, 337, 338, 345, 361, 372, 376, 377, 388, 390, 403, 406, 409, 415, 422, 433, 439, 439, 448, 462, 474, 535, 570, 584, 590, 598, 617, 620, 622, 632, 660, 661, 667, 710], "q = (1/2, 1/2, 0)": [79, 79, 95, 95, 115, 115, 118, 118, 132, 132, 133, 133, 140, 140, 152, 152, 166, 166, 171, 171, 185, 185, 191, 191, 201, 201, 227, 227, 231, 231, 244, 244, 256, 256, 261, 261, 272, 272, 276, 276, 290, 290, 295, 295, 305, 305, 309, 309, 318, 318, 339, 339, 352, 352, 365, 365, 372, 372, 388, 388, 399, 399, 420, 420, 428, 428, 437, 437, 460, 460, 502, 502, 575, 575, 597, 597, 617, 617, 626, 626, 660, 660, 692, 692], "q = (1/2, 1/2, 1/2)": [85, 85, 97, 97, 98, 98, 120, 120, 128, 128, 132, 132, 144, 144, 148, 148, 168, 168, 174, 174, 180, 180, 181, 181, 218, 218, 226, 226, 245, 245, 250, 250, 258, 258, 261, 261, 271, 271, 275, 275, 285, 285, 289, 289, 305, 305, 308, 308, 333, 333, 344, 344, 359, 359, 359, 359, 368, 368, 374, 374, 403, 403, 408, 408, 435, 435, 437, 437, 465, 465, 498, 498, 576, 576, 596, 596, 619, 619, 628, 628, 668, 668, 686, 686], "q = (1/2, 0, 1/2)": [92, 92, 96, 96, 105, 105, 117, 117, 122, 122, 132, 132, 140, 140, 143, 143, 164, 164, 176, 176, 182, 182, 197, 197, 215, 215, 226, 226, 235, 235, 240, 240, 259, 259, 262, 262, 268, 268, 285, 285, 293, 293, 295, 295, 302, 302, 316, 316, 326, 326, 333, 333, 346, 346, 364, 364, 369, 369, 386, 386, 405, 405, 414, 414, 430, 430, 436, 436, 456, 456, 501, 501, 582, 582, 594, 594, 616, 616, 630, 630, 661, 661, 691, 691]}, "dispersion_cm-1": {"(ζ, 0, 0)": {"ζ = 0": [0, 0, 0, 78, 89, 99, 104, 112, 124, 126, 128, 135, 138, 142, 145, 158, 168, 170, 172, 179, 183, 187, 197, 204, 204, 216, 220, 223, 224, 235, 239, 250, 257, 258, 267, 269, 279, 280, 281, 281, 284, 294, 303, 309, 312, 314, 314, 320, 323, 327, 332, 339, 348, 358, 361, 364, 372, 372, 377, 395, 402, 404, 407, 407, 417, 440, 441, 441, 449, 455, 471, 471, 566, 586, 592, 597, 605, 617, 637, 641, 653, 667, 714, 714], "ζ = 1/4*": [50, 77, 82, 89, 99, 106, 117, 120, 121, 125, 131, 132, 135, 145, 152, 156, 158, 161, 168, 173, 175, 179, 194, 195, 203, 217, 223, 227, 230, 231, 245, 249, 249, 261, 262, 273, 275, 277, 280, 281, 286, 294, 299, 306, 308, 309, 316, 317, 318, 330, 331, 336, 345, 350, 353, 368, 369, 373, 389, 390, 394, 402, 411, 421, 426, 430, 440, 441, 457, 458, 479, 497, 573, 578, 591, 599, 610, 611, 635, 643, 660, 662, 689, 710], "ζ = 1/2": [76, 94, 97, 100, 104, 110, 112, 121, 121, 124, 128, 135, 140, 142, 149, 157, 160, 165, 166, 173, 174, 182, 186, 206, 209, 218, 221, 233, 235, 236, 241, 241, 251, 253, 257, 263, 267, 276, 278, 278, 279, 286, 289, 295, 307, 310, 314, 314, 330, 333, 336, 337, 338, 345, 361, 372, 376, 377, 388, 390, 403, 406, 409, 415, 422, 433, 439, 439, 448, 462, 474, 535, 570, 584, 590, 598, 617, 620, 622, 632, 660, 661, 667, 710]}, "(0, ζ, 0)": {"ζ = 0": [0, 0, 0, 78, 89, 99, 104, 112, 124, 128, 129, 134, 138, 145, 145, 158, 168, 172, 172, 181, 183, 186, 197, 204, 204, 215, 220, 223, 225, 234, 239, 250, 257, 257, 267, 269, 272, 279, 281, 281, 285, 294, 308, 309, 312, 313, 314, 322, 323, 327, 339, 342, 348, 357, 361, 370, 372, 372, 376, 377, 400, 402, 407, 407, 433, 440, 441, 444, 455, 456, 471, 471, 566, 579, 586, 592, 617, 619, 629, 641, 653, 668, 710, 714], "ζ = 1/4*": [27, 43, 60, 71, 86, 93, 105, 106, 120, 125, 131, 138, 140, 145, 147, 158, 166, 168, 170, 177, 188, 190, 191, 192, 205, 214, 222, 224, 229, 233, 234, 249, 252, 258, 269, 269, 270, 282, 283, 287, 291, 297, 301, 311, 312, 313, 316, 322, 324, 328, 340, 342, 343, 349, 364, 367, 370, 377, 379, 384, 402, 403, 406, 413, 426, 435, 440, 441, 449, 453, 477, 477, 568, 578, 587, 590, 618, 620, 632, 639, 654, 665, 713, 716], "ζ = 1/2": [53, 53, 80, 80, 86, 86, 106, 106, 118, 118, 132, 132, 142, 142, 154, 154, 163, 163, 170, 170, 184, 184, 199, 199, 209, 209, 223, 223, 228, 228, 240, 240, 255, 255, 268, 268, 275, 275, 288, 288, 301, 301, 306, 306, 310, 310, 319, 319, 327, 327, 340, 340, 341, 341, 364, 364, 378, 378, 386, 386, 402, 402, 413, 413, 425, 425, 440, 440, 448, 448, 481, 481, 573, 573, 588, 588, 620, 620, 636, 636, 658, 658, 717, 717]}, "(0, 0, ζ)": {"ζ = 0": [0, 0, 0, 78, 89, 99, 104, 112, 124, 126, 129, 138, 138, 142, 145, 158, 168, 170, 172, 179, 185, 190, 197, 204, 204, 220, 223, 223, 224, 236, 239, 250, 257, 258, 267, 269, 272, 280, 281, 281, 284, 294, 303, 309, 312, 314, 320, 323, 325, 332, 339, 348, 351, 358, 358, 361, 370, 372, 372, 377, 402, 402, 404, 407, 440, 441, 441, 449, 455, 470, 471, 487, 566, 586, 590, 592, 605, 617, 619, 641, 653, 667, 681, 714], "ζ = 1/4*": [37, 38, 62, 91, 95, 97, 104, 106, 122, 125, 127, 134, 134, 137, 146, 158, 162, 163, 169, 174, 177, 183, 193, 194, 212, 216, 224, 227, 236, 241, 248, 249, 259, 262, 270, 272, 275, 278, 281, 285, 286, 296, 302, 307, 308, 316, 319, 324, 329, 333, 336, 346, 350, 352, 356, 364, 366, 373, 377, 382, 395, 396, 401, 402, 436, 439, 450, 455, 461, 466, 470, 483, 569, 583, 591, 592, 605, 609, 629, 640, 657, 666, 684, 708], "ζ = 1/2": [72, 72, 74, 74, 103, 103, 110, 110, 121, 121, 127, 127, 137, 137, 142, 142, 158, 158, 166, 166, 175, 175, 190, 190, 212, 212, 230, 230, 241, 241, 255, 255, 265, 265, 272, 272, 280, 280, 285, 285, 295, 295, 299, 299, 306, 306, 324, 324, 336, 336, 343, 343, 344, 344, 361, 361, 370, 370, 380, 380, 390, 390, 398, 398, 436, 436, 458, 458, 464, 464, 474, 474, 576, 576, 592, 592, 606, 606, 637, 637, 663, 663, 694, 694]}}, "density_of_states": {"bin_width_cm-1": 40, "percent_of_modes": [0, 2, 8, 10, 9, 7, 10, 11, 8, 8, 7, 4, 2, 0, 5, 4, 3, 2]}, "mean_frequency_cm-1": 318, "mean_frequency_by_element_cm-1": {"Mg": 306, "Ni": 330, "F": 318}, "debye_temperature_of_the_mean_frequency_K": 611, "widest_gap_cm-1": 31, "branch_groups": [{"branches": 72, "range_cm-1": [0, 535], "kinetic_energy_percent": {"F": 71, "Mg": 16, "Ni": 13}}, {"branches": 8, "range_cm-1": [566, 646], "kinetic_energy_percent": {"F": 78, "Ni": 19}}, {"branches": 4, "range_cm-1": [653, 717], "kinetic_energy_percent": {"F": 70, "Ni": 29}}], "zero_point_energy_meV_per_atom": 59.2, "vibrational_free_energy_meV_per_atom": {"50 K": 59, "100 K": 58, "200 K": 48, "298 K": 31, "600 K": -61, "1000 K": -238}, "vibrational_entropy_J_per_K_mol_atoms": {"50 K": 1.1, "100 K": 4.8, "200 K": 13.4, "298 K": 20.7, "600 K": 36.2, "1000 K": 48.5}, "isochoric_heat_capacity_J_per_K_mol_atoms": {"50 K": 2.8, "100 K": 8.5, "200 K": 16.4, "298 K": 20.1, "600 K": 23.5, "1000 K": 24.4}, "isochoric_specific_heat_at_298_K_J_per_g_K": 0.79, "mean_on_site_force_constant_N_per_m": {"Mg": 152, "Ni": 509, "F": 145}, "rms_displacement_along_one_axis_at_298_K_Å": {"Mg": 0.087, "Ni": 0.07, "F": 0.106}, "rms_displacement_along_one_axis_at_0_K_Å": {"Mg": 0.053, "Ni": 0.037, "F": 0.062}, "rms_displacement_by_axis_at_298_K_Å": {"Mg": {"a": 0.081, "b": 0.079, "c": 0.099}, "Ni": {"a": 0.069, "b": 0.066, "c": 0.073}, "F": {"a": 0.103, "b": 0.103, "c": 0.111}}}, "structure": {"cell": {"a": 4.872, "b": 9.286, "c": 7.429, "beta": 110.76}, "sites": [["Mg", "4e", 0.0326, 0.0141, 0.2338], ["Ni", "4e", 0.383, 0.2427, 0.625], ["F", "4e", 0.0711, 0.1243, 0.599], ["F", "4e", 0.1407, 0.1093, 1.0094], ["F", "4e", 0.3034, 0.6436, 0.3444], ["F", "4e", 0.3353, 0.1686, 0.3623], ["F", "4e", 0.3855, 0.5997, 0.7556]], "relaxed_in": "r²SCAN+U (U = 2.4 eV on Ni)", "starting_structure": "a calculated one from the Materials Project"}, "ground_state": {"method": "r²SCAN+U", "program": "dft", "energy_above_hull_meV_per_atom": 44, "magnetic_order": "antiferromagnetic"}, "notes_on_the_results": {"notes": ["The optical frequencies at Γ are without the shift of the longitudinal modes, which takes none above the highest.", "The zone's boundary is listed only where a wave doubles the cell. The softest mode there has 56% of its kinetic energy on F, 33% on Ni and 10% on Mg, and moves the atoms mostly along c. F moves furthest.", "The forces are those of its calculated antiferromagnetic order at 0 K."]}, "run_times": {"this_property": ["r²SCAN+U single point, 190 runs (spin-polarised): from 40 s (28 atoms, 96 k-points) to 10 min (56 atoms, 48 k-points) on 16 vCPUs, summing to 9.2 h.", "PBEsol+U single point, 3 runs (28 atoms, spin-polarised): from 16 s to 50 s (both of those: 36 k-points) on 16 vCPUs (Intel Xeon), summing to 1.9 min.", "PBEsol+U search for the lowest filling of the orbitals (28 atoms, 12 k-points, spin-polarised, light settings): 2.5 min on 4 vCPUs (Intel Xeon).", "PBEsol+U relaxation (28 atoms, 36 k-points, spin-polarised, 5 steps): 30 s on 16 vCPUs (Intel Xeon).", "PBEsol+U single point with band energies, 3 runs (28 atoms, 120 k-points, spin-polarised): from 16 s (bands at 15 k-points) to 62 s (bands at 134 k-points) on 16 vCPUs, summing to 2.3 min.", "PBEsol+U DFPT permittivity and Born charges with their ground state (28 atoms, 48 k-points, further k-points of its own for the field's response, spin-polarised): 2.9 min on 16 vCPUs (Intel Xeon).", "phonopy, phonon spectrum and thermal properties from given force constants (28 atoms): 20 s on 4 vCPUs (Intel Xeon).", "phonopy, phonon density of states from given force constants (28 atoms): 6 s on 4 vCPUs (Intel Xeon).", "phonopy, phonon dispersion from given force constants (28 atoms): 2 s on 4 vCPUs (Intel Xeon).", "Together these used 150 vCPU-hours."]}}